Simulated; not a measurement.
{"formula": "ReCl3", "space_group": "R-3m", "property": "relaxed structure and ground state", "method": {"name": "r²SCAN+D4", "program": "dft", "in_general": "The crystal is relaxed with density functional theory in a plane-wave PAW code, using r²SCAN+D4, with spin. That is r²SCAN, a meta-GGA functional, with the D4 correction for dispersion forces. DFT starts from a learned potential's guess (PET-MAD or PET-OMat) where that lies near the starting structure, and from the starting structure too where the guess goes far. A few collinear magnetic orders are tried wherever a moment survives, and the relaxation keeps the starting symmetry unless such an order lowers it. All this is at 0 K, for perfectly ordered crystals, without zero-point energy, spin–orbit coupling or a Hubbard U. D4 adds an attraction between pairs of atoms, whose strength goes by their elements, their numbers of neighbours and their estimated charges, and a term for triples. For many elements the pairs' strength can change abruptly with the number of neighbours, which put steps of up to 40 meV per atom in the energies of their measured crystals as we scaled the cells. Such steps turned up with Be, Na, Mg, K, Ca, Cr, Mn, Fe, Co, Ni, Rb, Sr, Tc, Ru, Pd, In, Sn, Cs, Ba, Eu, Re, Os, Tl and Pb, though seldom with some of them. Smaller ones, of up to about 7 meV per atom, also turned up with some of the other elements, most often Mo and W."}, "notes": ["The dispersion term of r²SCAN+D4 can change abruptly with an atom's number of neighbours. As we scaled measured crystals' cells, this put steps of up to 10 meV per atom in the energies of some with Re. We didn't check this crystal or its elements' references for such a step. One could make its cell and energy wrong."], "structure": {"cell": {"a": 10.235, "c": 20.692}, "sites": [["Re", "18h", 0.0786, 0.9214, 0.2749], ["Cl", "18h", 0.1059, 0.8941, 0.1686], ["Cl", "18h", 0.1059, 0.8941, 0.3874], ["Cl", "18h", 0.1567, 0.8433, 0.7231]], "relaxed_in": "r²SCAN+D4", "starting_structure": "a measured one from the Crystallography Open Database", "before_relaxation": {"space_group": "R-3m", "cell": {"a": 10.33, "c": 20.36}, "sites": [["Re", "18h", 0.0803, 0.9197, 0.2738], ["Cl", "18h", 0.0957, 0.9043, 0.1622], ["Cl", "18h", 0.1041, 0.8959, 0.3898], ["Cl", "18h", 0.1585, 0.8415, 0.7213]]}}, "values": {"volume_Å3_per_atom": 26.07, "density_g_per_cm3": 4.66, "formation_energy_eV_per_atom": -0.911, "band_gap_eV": 1.06, "least_direct_gap_eV": 1.08, "magnetic_order": "none"}, "measured": ["Measured at an unlisted temperature: a = 10.330 Å and c = 20.360 Å (Cotton and Mague, Inorganic Chemistry 3, 1402, 1964; COD 4343759). The relaxed volume is 0.2% smaller. In the measured cell, the relaxed fractional coordinates put every atom within 0.23 Å of its measured place."], "notes_on_the_results": {"notes": ["Relaxed ReCl₃: space group R-3m, 24 atoms in the primitive cell, 26.07 Å³ per atom, 4.66 g/cm³", "Neighbours: Re has 5 Cl at 2.25 to 2.64 Å and 2 Re at 2.41 Å. Cl1 has 1 Re at 2.25 Å. Cl2 has 2 Re at 2.38 and 2.64 Å (104° apart). Cl3 has 2 Re at 2.41 Å (60° apart).", "The strongest bonds, judged by their lengths, form layers, and the shortest contact between those is Cl–Cl at 3.58 Å.", "DFT ends in this structure both from the starting structure and from a learned potential's guess.", "Formation energy: −0.911 eV per atom, from hcp Re (space group P6_3/mmc) and Cl₂ molecules.", "Magnetism: no moments. No lower state came from starting with parallel or opposed spins.", "Band gap (r²SCAN+D4): 1.06 eV, indirect, from a point near k = (0.3, 0.34, 0.38) to the zone-boundary point k = (0, 0, 1.5). The least direct gap is 1.08 eV, at a point near k = (0.33, 0.42, 0.27). Here k is in the reciprocal axes of the conventional cell."]}, "run_times": {"this_calculation": ["r²SCAN+D4 single point, 3 runs (24 atoms): from 7 s (16 k-points, light settings) to 21 s (3×3×3 k-mesh, spin-polarised) on 4 vCPUs (AMD EPYC), summing to 49 s.", "r²SCAN+D4 single point (24 atoms, 16 k-points, spin-polarised, light settings): 16 s on 16 vCPUs (AMD EPYC).", "r²SCAN+D4 relaxation, 4 runs (24 atoms): from 7 s (4×4×4 k-mesh, 2 steps) to 11 s (3×3×3 k-mesh, 4 steps) on 16 vCPUs (AMD EPYC), summing to 39 s.", "r²SCAN+D4 single point with band energies, 3 runs (24 atoms, 3×3×3 k-mesh): from 8 s (bands at 15 k-points) to 10 s (bands at 26 k-points) on 16 vCPUs (AMD EPYC), summing to 27 s.", "Together these used 25 vCPU-minutes."]}}